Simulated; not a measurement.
{"what": "The passage of one Mn atom through graphene with a 21.8° tilt boundary of pentagons and heptagons.", "series": ["Metals through graphene with a 21.8° tilt boundary of pentagons and heptagons (the metal changes)", "Mn through openings in graphene (the opening changes)"], "method": "Plane-wave PAW DFT in our DFT code, with a smooth cutoff about 480 eV, Gaussian smearing of 0.05 eV, a dipole correction and a search for lower electronic states at each minimum and top. Structures, and every value that names no other method, are from r²SCAN+rVV10 on a shifted 2×2 k-mesh, at its own lattice constant. The values of HSE06+rVV10, rev-vdW-DF2, RPBE are single points at those structures, and not their own minima or saddles. HSE06's rVV10 has our DFT code's own fitted damping. RPBE has no dispersion. Each value under energies includes the change that r²SCAN+rVV10 gave on a shifted 4×4 k-mesh. The periodic cell is neutral, with one guest, and the sheet free-standing, with no substrate, metal film or field. Energies are static, with no zero-point or thermal terms, and with collinear spin and no spin–orbit coupling.", "search": "The learned potential PET-MAD-S 1.6 proposed the structures: it dropped the atom on up to ten spots of each face (or of one, where they're alike) and put it at 16 random places in the sheet, all within 2.3 Å of the defect's middle, and relaxed 13 ways through, of which 1 had its minima relaxed in DFT. The minima and tops given here were then relaxed in r²SCAN+rVV10, with every atom free and the cell fixed, the tops by a climbing elastic band. The atom was also dropped into the widest channel in r²SCAN+rVV10 itself. The path is the lowest over all those hops, which may be joined through copies by symmetry. Hops that looked far lower than the highest weren't climbed. No path was tried on which the atom stays behind in place of one of the sheet's, so a lower route may exist. The landings and the path were chosen on the coarser k-mesh. In choosing the deepest minimum, one more within 0.15 eV of the lowest was also compared on the finer one.", "lab_check": "The barriers are unchecked, as we found no measured one for a metal's passage through a known opening. Against related measurements, mostly on supported sheets or bulk crystals, r²SCAN+rVV10 missed two of our marks. Taking a top under the free atom's energy plus 0.3 eV as passable, it gave 4 of 5 reported outcomes (3 of them inferred with DFT's help), but not the only one that was blocked, Au at bilayer silica. For K on graphene it gave a binding 46% (0.46 eV) stronger, and a height just over 7% lower, than those on graphite, against marks of 25% and 7%. It met our marks on 6 bond lengths in graphene's holes (1.2% off on average; 4 are EXAFS fits of N-doped carbon powders) and on adatoms' sites and magnetism (5 of 6 right, but not Co's site).", "known_errors": "The search can miss a lower path or minimum. A second one, with other random starts and twice the effort, moved 5 of 58 random cases' barriers by over 0.1 eV: one down by 0.4 eV (53%), and four up by 8 to 14%. Another learned potential led DFT to a barrier over 0.1 eV lower in 2 of 27 (by 4 to 5%), and to such a deeper minimum in 1 of 28 (by 7% of its binding). Cells about twice as large moved 10 barriers by 0.05 eV on average (1.5% of their mean, but 45% of the smallest), and their binding energies by up to 7%, though the cases that depend most on the k-mesh weren't among them. In 4 cases VASP, on the same structures, differed by up to 0.02 eV in the barrier (at most 8%) and up to 0.13 eV in the binding energy (29% of that one).", "definitions": "A minimum counts if the guest has pulled none of the sheet's atoms from its place and lies within 3.1 Å of the defect's axis, or else only where no other was found. A landing is the lowest such one that an atom dropped from that side relaxed into, which can lie within the sheet, or at which the proposed paths stopped at over 0.5 Å from the middle on that side, if the way from there has the same top. A barrier is the path's top over that landing, so it leaves out the energy to get away again afterwards. The binding energy is the free atom's and the empty sheet's, less that of the deepest minimum that counts, which needn't lie on the path. A height is over the sheet's middle plane, as that lies about the atom. The solid metal is Mn started in its antiferromagnetic γ form, which in r²SCAN+rVV10 slides to bcc.", "empty_sheet": {"cell": "C96", "unstrained_lattice_constant_A": 2.455, "faces_are_alike": true, "widest_straight_channel_radius_to_the_nuclei_A": 1.54, "buckling_A": 0.11, "cell_moment_muB": {"r²SCAN+rVV10": 0.0, "HSE06+rVV10": 0.0, "rev-vdW-DF2": 0.0, "RPBE": 0.0}, "work_function_of_the_upper_face_eV": 4.41, "about": "The cell holds two opposed boundaries, 9.7 Å apart, and its sides were relaxed before the guest came."}, "free_atom_moment_muB": {"r²SCAN+rVV10": 5.0, "HSE06+rVV10": 5.0, "rev-vdW-DF2": 5.0, "RPBE": 5.0}, "outcome": "In r²SCAN+rVV10 the cell's moment is 5 μB at the upper landing and 3 at the top, so the barrier assumes that the spin changes freely on the way.", "energies": {"barrier_from_above_eV": {"r²SCAN+rVV10": 5.19, "HSE06+rVV10": 5.94, "rev-vdW-DF2": 4.38, "RPBE": 4.39}, "binding_energy_eV": {"r²SCAN+rVV10": 1.01, "HSE06+rVV10": 0.73, "rev-vdW-DF2": 0.69, "RPBE": 0.3}, "top_over_the_free_atom_eV": {"r²SCAN+rVV10": 4.18, "HSE06+rVV10": 5.21, "rev-vdW-DF2": 3.69, "RPBE": 4.09}, "deepest_minimum_over_the_solid_metal_eV": {"r²SCAN+rVV10": 2.45}, "top_over_the_solid_metal_eV": {"r²SCAN+rVV10": 7.63}, "deepest_minimum_over_an_adatom_on_the_perfect_sheet_eV": {"r²SCAN+rVV10": -0.6, "HSE06+rVV10": -0.7, "rev-vdW-DF2": -0.49, "RPBE": -0.54}, "top_over_an_adatom_on_the_perfect_sheet_eV": {"r²SCAN+rVV10": 4.59, "HSE06+rVV10": 5.24, "rev-vdW-DF2": 3.89, "RPBE": 3.85}}, "agreement": {"barrier_from_above": "The 4 functionals span 1.56 eV (30% of r²SCAN+rVV10's value), and agree on the sign.", "binding_energy": "The 4 functionals span 0.71 eV (70% of r²SCAN+rVV10's value), and agree on the sign.", "top_over_the_free_atom": "The 4 functionals span 1.52 eV (36% of r²SCAN+rVV10's value), and agree on the sign."}, "rates": {"about": "log₁₀ of the passages a second of an atom at the upper landing, by Arrhenius's law with an assumed, and not calculated, attempt frequency of 10¹³ per second. It leaves out getting away on the far side, and the atom's leaving by easier ways.", "at_100_C": {"r²SCAN+rVV10": -57.1, "HSE06+rVV10": -67.2, "rev-vdW-DF2": -46.2, "RPBE": -46.3, "spread_in_decades": 21.1}, "at_400_C": {"r²SCAN+rVV10": -25.9, "HSE06+rVV10": -31.5, "rev-vdW-DF2": -19.8, "RPBE": -19.9, "spread_in_decades": 11.7}}, "landing_from_above": {"height_A": 2.12, "nearest_neighbours_A": {"C": [2.38, 2.38, 2.43, 2.43, 2.49]}, "guest_hirshfeld_moment_muB": 5.55, "guest_bader_charge_e": 0.67, "largest_move_of_a_sheet_atom_A": 0.09, "cell_moment_muB": {"r²SCAN+rVV10": 5.03, "HSE06+rVV10": 5.0, "rev-vdW-DF2": 5.03, "RPBE": 5.03}, "about_the_moments": "On the finer k-mesh r²SCAN+rVV10 gives the cell 5.48 μB, so these moments, and the splitting of any levels, come partly from the coarser one.", "work_function_of_the_upper_face_eV": 4.06}, "top_of_the_path": {"height_A": 0.15, "nearest_neighbours_A": {"C": [1.74, 1.75, 1.98, 2.02, 2.05, 2.09, 2.19]}, "guest_hirshfeld_moment_muB": 3.13, "guest_bader_charge_e": 1.19, "sheet_bonds_opened": ["C–C from 1.49 to 2.70 Å"], "largest_move_of_a_sheet_atom_A": 1.71, "cell_moment_muB": {"r²SCAN+rVV10": 3.14, "HSE06+rVV10": 3.97, "rev-vdW-DF2": 3.01, "RPBE": 3.02}, "about_the_moments": "On so coarse a k-mesh a hybrid can give a sheet with little or no gap a false moment.", "work_function_of_the_upper_face_eV": 4.31, "energy_of_bending_the_sheet_alone_eV": 6.64}, "path": {"about": "From above to below, in r²SCAN+rVV10, without the finer mesh. Energies count from the landing from above, and the images' include the smearing's entropy.", "steps": [{"minimum_eV": 0.0, "height_A": 2.12, "nearest_neighbours_A": {"C": [2.38, 2.38, 2.43, 2.43, 2.49]}}, {"hop": "climbed", "top_eV": 0.17, "images_height_A": [2.12, 2.11, 2.14, 2.11, 1.91], "images_eV": [0.0, 0.0, 0.08, 0.17, 0.12], "images_cell_moment_muB": [5.0, 5.0, 5.0, 5.0, 5.0]}, {"minimum_eV": 0.12, "height_A": 1.91, "nearest_neighbours_A": {"C": [2.41, 2.41, 2.55, 2.6, 2.61, 2.62, 2.63]}}, {"hop": "climbed", "top_eV": 5.22, "images_height_A": [1.91, 1.93, 1.96, 1.74, 0.15, -1.19, -1.82, -1.9, -1.91], "images_eV": [0.12, 0.11, 0.22, 1.63, 5.22, 2.49, 0.5, 0.16, 0.12], "images_cell_moment_muB": [5.0, 5.0, 5.0, 5.0, 3.1, 3.1, 5.0, 5.0, 5.0]}, {"minimum_eV": 0.12, "height_A": -1.91, "nearest_neighbours_A": {"C": [2.41, 2.41, 2.55, 2.6, 2.61, 2.62, 2.63]}}, {"hop": "a copy of another by symmetry", "top_eV": 0.17, "images_height_A": [-1.91, -2.11, -2.14, -2.11, -2.12], "images_eV": [0.12, 0.17, 0.08, 0.0, 0.0], "images_cell_moment_muB": [5.0, 5.0, 5.0, 5.0, 5.0]}, {"minimum_eV": 0.0, "height_A": -2.12, "nearest_neighbours_A": {"C": [2.38, 2.38, 2.43, 2.43, 2.49]}}], "crosses_this_far_from_the_axis_A": 0.4}, "structures": {"about": "Cartesian positions in Å, from r²SCAN+rVV10, of the guest and of 24 of the sheet's atoms about its way.", "cell": [[13.051, 0.0, 0.0], [0.0, 19.346, 0.0], [0.0, 0.0, 14.0]], "empty": ["C -2.78 1.10 0.05", "C -1.43 0.72 0.05", "C 0.95 1.38 0.04", "C -0.44 1.71 0.04", "C 1.84 2.52 0.03", "C 1.38 3.87 0.01", "C -0.92 3.08 0.02", "C 3.74 -1.10 0.05", "C 3.26 2.38 0.04", "C 3.26 -2.38 0.04", "C -2.31 -3.41 0.02", "C 2.89 0.00 0.06", "C 1.50 0.00 0.05", "C 3.74 1.10 0.05", "C 1.84 -2.52 0.03", "C -0.44 -1.71 0.04", "C 0.95 -1.38 0.04", "C -0.92 -3.08 0.02", "C 0.00 -4.16 0.01", "C 1.38 -3.87 0.01", "C -1.43 -0.72 0.05", "C -3.64 0.00 0.06", "C -2.78 -1.10 0.05", "C -3.27 -2.38 0.04"], "landing_from_above": ["Mn -2.29 -0.01 2.24", "C -2.79 1.11 0.14", "C -1.43 0.72 0.14", "C 0.95 1.39 0.10", "C -0.43 1.72 0.10", "C 1.85 2.52 0.07", "C 1.38 3.87 0.03", "C -0.91 3.09 0.06", "C 3.74 -1.11 0.13", "C 3.26 2.38 0.09", "C 3.26 -2.38 0.09", "C -2.31 -3.41 0.05", "C 2.89 0.00 0.14", "C 1.50 0.00 0.12", "C 3.74 1.11 0.13", "C 1.85 -2.52 0.08", "C -0.43 -1.72 0.10", "C 0.95 -1.39 0.10", "C -0.91 -3.09 0.06", "C 0.00 -4.16 0.02", "C 1.38 -3.87 0.03", "C -1.43 -0.72 0.14", "C -3.64 0.00 0.15", "C -2.79 -1.11 0.13", "C -3.27 -2.39 0.09"], "top_of_the_path": ["Mn 0.33 -0.18 1.04", "C -2.78 1.11 0.61", "C -1.44 0.77 0.85", "C 1.09 1.76 1.16", "C -0.42 1.87 0.90", "C 1.95 2.77 0.69", "C 1.44 4.01 0.29", "C -0.89 3.17 0.50", "C 3.71 -1.08 0.94", "C 3.35 2.50 0.60", "C 3.23 -2.40 0.73", "C -2.40 -3.49 0.15", "C 3.03 0.17 1.23", "C 1.78 0.57 1.63", "C 3.86 1.22 0.82", "C 1.83 -2.76 0.72", "C -0.56 -2.00 0.71", "C 0.82 -1.86 0.96", "C -1.02 -3.27 0.33", "C -0.04 -4.29 0.18", "C 1.36 -4.03 0.32", "C -1.51 -0.85 0.79", "C -3.64 -0.01 0.48", "C -2.84 -1.15 0.54", "C -3.32 -2.42 0.26"]}, "run_times": ["relaxation with r²SCAN+rVV10 in our DFT code (2 atoms): 4 s on 8 vCPUs (AMD EPYC).", "starting structures, relaxed by the learned potential PET-MAD-S 1.6 (96 atoms): 95 s on 4 vCPUs (AMD EPYC).", "relaxation with r²SCAN+rVV10 in our DFT code (96 atoms): 37 s on 16 vCPUs (AMD EPYC).", "r²SCAN+rVV10 relaxations in our DFT code, with searches for lower electronic states, 6 runs (96 to 97 atoms): 43 to 1,111 s each on 16 vCPUs (AMD EPYC).", "a search for resting places and paths, by the learned potential PET-MAD-S 1.6 (97 atoms): 1,701 s on 8 vCPUs (AMD EPYC).", "r²SCAN+rVV10 climbing elastic band in our DFT code, with a search for lower electronic states at its top, 2 runs (97 atoms): 888 to 2,233 s each on 16 vCPUs (AMD EPYC).", "single points in our DFT code, with searches for lower electronic states, by r²SCAN+rVV10, rev-vdW-DF2, RPBE, 5 runs (1 to 97 atoms): 38 to 600 s each on 16 vCPUs (AMD EPYC, Intel Xeon 6975P-C).", "HSE06+rVV10 single point in our DFT code, started from r²SCAN+rVV10's, with searches for lower electronic states, 4 runs (1 to 97 atoms): 14 to 41 s each on one H200.", "single points in our DFT code, with searches for lower electronic states, by r²SCAN+rVV10 (96 atoms): 174 s on 16 vCPUs (AMD EPYC).", "r²SCAN+rVV10 relaxation of the solid metal in our DFT code (2 atoms): 13 s on 8 vCPUs (AMD EPYC)."]}